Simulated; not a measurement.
{"formula": "HfZrO4", "space_group": "Cmmm", "property": "shifts of the vibrations at Γ with pressure", "method": {"name": "harmonic modes at Γ, from force constants by perturbation theory in r²SCAN, in cells with 2% less and more volume, with the shape and atoms relaxed", "program": "The DFT code, with our own scripts for the modes and their slopes", "known_error": "In our tests on 14 insulators without moments, half of 62 measured slopes, all under 10 cm⁻¹ per GPa, were met within 0.4, and nine in ten within 1.1."}, "notes": ["A Grüneisen parameter is −d ln ν/d ln V, and a slope is that times the frequency over the bulk modulus, both at zero pressure and 0 K.", "In our tests, two codes' Grüneisen parameters differed by up to 0.15 for lines above 170 cm⁻¹, and mostly by up to 0.4 for those from 90 to 150, and none under 90 was compared. For a line near 90 cm⁻¹ that pressure softens fast, they were −5.9 and −4.4.", "Polar modes are taken at their transverse frequencies.", "The values leave out spin–orbit coupling.", "The remaining notes are on the crystal's structure and ground state.", "The gap in r²SCAN is typically 20 to 30% too narrow, by our tests."], "caution": "The crystal's structure or ground state is in some doubt; see the notes after the results.", "structure": {"cell": {"a": 6.856, "b": 6.871, "c": 3.239}, "sites": [["Hf", "2a", 0, 0, 0], ["Zr", "2c", 0.5, 0, 0.5], ["O", "4g", 0.3043, 0, 0], ["O", "4j", 0, 0.1935, 0.5]], "relaxed_in": "r²SCAN", "starting_structure": "a calculated one from the Materials Project"}, "values": {"highest_mode_slope_cm-1_per_GPa": 5.4, "highest_mode_gruneisen_parameter": 1.47, "least_gruneisen_parameter_of_modes_from_50_cm-1": -8.2, "modes": [{"frequency_cm-1": 123, "symmetry": "B1g", "allowed_in": "Raman", "gruneisen_parameter": -8.2, "slope_cm-1_per_GPa": -4.7, "kinetic_energy_and_motion": "O 100%"}, {"frequency_cm-1": 271, "symmetry": "B1u", "allowed_in": "infrared", "gruneisen_parameter": 3.73, "slope_cm-1_per_GPa": 4.7, "kinetic_energy_and_motion": "O 79%; stretches Zr–O and Hf–O"}, {"frequency_cm-1": 391, "symmetry": "B1g", "allowed_in": "Raman", "gruneisen_parameter": 0.01, "slope_cm-1_per_GPa": 0.0, "kinetic_energy_and_motion": "O 100%"}, {"frequency_cm-1": 412, "symmetry": "B1u", "allowed_in": "infrared", "gruneisen_parameter": 2.15, "slope_cm-1_per_GPa": 4.1, "kinetic_energy_and_motion": "O 97%; stretches Zr–O and Hf–O"}, {"frequency_cm-1": 439, "symmetry": "B2u", "allowed_in": "infrared", "gruneisen_parameter": 2.31, "slope_cm-1_per_GPa": 4.7, "kinetic_energy_and_motion": "O 96%; stretches Hf–O and Zr–O"}, {"frequency_cm-1": 461, "symmetry": "B3u", "allowed_in": "infrared", "gruneisen_parameter": 2.22, "slope_cm-1_per_GPa": 4.7, "kinetic_energy_and_motion": "O 92%; stretches Zr–O and Hf–O"}, {"frequency_cm-1": 463, "symmetry": "B2g", "allowed_in": "Raman", "gruneisen_parameter": 1.68, "slope_cm-1_per_GPa": 3.6, "kinetic_energy_and_motion": "O 100%; stretches Zr–O"}, {"frequency_cm-1": 478, "symmetry": "B3g", "allowed_in": "Raman", "gruneisen_parameter": 1.62, "slope_cm-1_per_GPa": 3.6, "kinetic_energy_and_motion": "O 100%; stretches Hf–O"}, {"frequency_cm-1": 613, "symmetry": "Ag", "allowed_in": "Raman", "gruneisen_parameter": 1.99, "slope_cm-1_per_GPa": 5.6, "kinetic_energy_and_motion": "O 100%; stretches Hf–O and Zr–O"}, {"frequency_cm-1": 789, "symmetry": "Ag", "allowed_in": "Raman", "gruneisen_parameter": 1.47, "slope_cm-1_per_GPa": 5.4, "kinetic_energy_and_motion": "O 100%; stretches Hf–O and Zr–O"}], "other_modes_as_cm-1_and_gruneisen_parameter": [[111, 0.9], [201, -0.79], [212, 0.47], [259, 1.11], [262, 2.49]], "bulk_modulus_GPa": 216, "percent_change_of_axes_for_1_percent_of_volume": {"a": 0.39, "b": 0.41, "c": 0.2}}, "ground_state": {"method": "r²SCAN", "program": "dft", "energy_above_hull_meV_per_atom": 52, "magnetic_order": "none"}, "notes_on_the_results": {"notes": ["A separate calculation of its harmonic spectrum, by frozen waves, found no imaginary mode at its own wavevectors.", "The remaining notes are on the crystal's structure and ground state.", "Another structure of this formula, one from the Materials Project in space group I4_1md, lies 15 meV per atom below the crystal."]}, "run_times": {"this_property": ["r²SCAN relaxation in a fixed cell, 6 runs (6 atoms, 512 k-points): from 8 s (1 step) to 22 s (4 steps) on 4 vCPUs (AMD EPYC), summing to 86 s.", "r²SCAN DFPT Γ-point phonons with their ground state, 3 runs (6 atoms, 128 k-points): 57 to 58 s each on 4 vCPUs (AMD EPYC), summing to 2.9 min.", "Together these used 17 vCPU-minutes."]}}